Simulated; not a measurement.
{"formula": "Ba3CdTa2O9", "space_group": "P-3m1", "property": "Seebeck coefficient against doping and temperature", "of": {"carriers": "electrons"}, "method": {"name": "Boltzmann equation at a constant relaxation time, on HSE06's bands with spin–orbit coupling, as our own script fitted them to its levels and r²SCAN's", "program": "The DFT code and BoltzTraP2 26.3.1", "known_error": "In our only tests with gaps over 1 eV in r²SCAN, on three oxides and TiCoSb, whose gaps reach 2.2 eV, it fell short of all 14 measured coefficients, typically by a third."}, "notes": ["BoltzTraP2 interpolated the bands from 131 k-points that symmetry leaves distinct, and misses further points near the edges by about 3 meV.", "Each mass is that of one parabolic band with as many electrons and the same conductivity or Seebeck coefficient.", "The values without an axis are for grains of all orientations side by side.", "While one sign of carrier conducts, the coefficient depends on how the relaxation time changes with energy, and not on its length. The second set of values has scattering in proportion to the density of states, which in doped crystals missed measurements by more, nearly always falling short, and sometimes had the wrong sign.", "Doping only moves the Fermi level in the static crystal's bands, which is crude at 10²¹ per cm³. Phonon drag and polarons are left out, and whether the crystal can be so doped or so heated isn't calculated.", "The remaining notes are on the crystal's structure and ground state.", "In a wide-gap oxide of Ti, V, Nb, Ta, Mo or W, the gap in r²SCAN is typically 0 to 15% below the measured edge of absorption, by our tests.", "With spin–orbit coupling a gap in r²SCAN is usually too narrow, so it needn't be nearer the real one than the gap without."], "values": {"net_doping_per_cm3": [1e+18, 1e+19, 1e+20, 1e+21], "seebeck_coefficient_microvolt_per_K": {"300 K": [-515, -320, -149, -77], "600 K": [-650, -453, -268, -139], "900 K": [-737, -540, -347, -181]}, "seebeck_coefficient_with_scattering_by_density_of_states_microvolt_per_K": {"300 K": [-443, -249, -79, -12], "600 K": [-547, -350, -163, -49], "900 K": [-624, -426, -235, -95]}, "seebeck_coefficient_by_axis_microvolt_per_K": {"a": {"300 K": [-518, -323, -152, -75], "600 K": [-653, -456, -270, -138], "900 K": [-738, -541, -348, -182]}, "c": {"300 K": [-497, -301, -127, -91], "600 K": [-631, -435, -252, -148], "900 K": [-728, -530, -339, -181]}}, "conductivity_over_relaxation_time_1e18_per_ohm_m_s": {"300 K": [0.024, 0.24, 2.1, 14], "600 K": [0.019, 0.18, 1.8, 14], "900 K": [0.016, 0.16, 1.5, 14]}, "conductivity_over_relaxation_time_by_axis_1e18_per_ohm_m_s": {"a": {"300 K": [0.031, 0.31, 2.8, 20], "600 K": [0.025, 0.25, 2.4, 19], "900 K": [0.021, 0.21, 2.1, 18]}, "c": {"300 K": [0.0096, 0.094, 0.78, 3.9], "600 K": [0.0063, 0.062, 0.57, 4.2], "900 K": [0.005, 0.049, 0.48, 4.2]}}, "fermi_level_above_the_conduction_band_bottom_eV": {"300 K": [-0.09, -0.03, 0.05, 0.2], "600 K": [-0.25, -0.13, 0.0, 0.17], "900 K": [-0.44, -0.27, -0.08, 0.13]}, "conductivity_mass_in_electron_masses": {"300 K": [1.2, 1.2, 1.3, 1.9], "600 K": [1.5, 1.5, 1.6, 2.0], "900 K": [1.8, 1.8, 1.8, 2.1]}, "seebeck_mass_in_electron_masses": {"300 K": [1.2, 1.2, 1.3, 2.6], "600 K": [1.7, 1.7, 1.8, 2.7], "900 K": [2.2, 2.2, 2.3, 2.7]}, "highest_power_factor_over_relaxation_time_1e10_W_per_m_K2_s": {"300 K": 8.5, "600 K": 27, "900 K": 45}, "doping_at_that_power_factor_per_cm3": {"300 K": 1e+21, "600 K": 1e+21, "900 K": 1e+21}, "seebeck_coefficient_at_that_power_factor_microvolt_per_K": {"300 K": -77, "600 K": -139, "900 K": -181}, "with_a_coefficient_of_at_least_100_microvolt_per_K": {"highest_power_factor_over_relaxation_time_1e10_W_per_m_K2_s": {"300 K": 5.3}, "doping_at_that_power_factor_per_cm3": {"300 K": 3e+20}, "seebeck_coefficient_at_that_power_factor_microvolt_per_K": {"300 K": -101}}, "gap_of_these_bands_eV": 4.99}, "structure": {"cell": {"a": 5.885, "c": 7.273}, "sites": [["Ba", "1a", 0, 0, 0], ["Ba", "2d", "1/3", "2/3", 0.3369], ["Cd", "1b", 0, 0, 0.5], ["Ta", "2d", "1/3", "2/3", 0.832], ["O", "3e", 0.5, 0, 0], ["O", "6i", 0.1767, 0.8233, 0.6864]], "relaxed_in": "r²SCAN", "starting_structure": "a calculated one from the Materials Project"}, "ground_state": {"method": "r²SCAN", "program": "dft", "energy_above_hull_meV_per_atom": 0, "magnetic_order": "none"}, "notes_on_the_results": {"notes": ["The bands are r²SCAN's, corrected by a fit to HSE06's own levels at 36 k-points. Near the edges the fit misses a point that is left out of it by about 3 meV, on average.", "The bands have a gap of 4.99 eV, against a gap of 3.96 eV in r²SCAN with spin–orbit coupling.", "Within 0.3 eV of their bottom, the conduction bands have minima at Γ (one valley) and at Γ (one valley, 0.20 eV higher).", "The highest power factor is sought among the dopings of 10¹⁷ to 10²¹ per cm³ that give the coefficient the carriers' own sign, and leave the Fermi level within 0.5 eV of the gap. At 300, 600 and 900 K it is still rising at one of those limits. At 300 K its coefficient is under 100 μV/K in size, so the carriers' own conduction of heat would leave a poor thermoelectric."]}, "run_times": {"this_property": ["r²SCAN+SOC single point with band energies, 5 runs (15 atoms, 4×4×4 k-mesh): from 8 s (bands at 4 k-points) to 30 s (bands at 31 k-points) on 16 vCPUs (Intel Xeon), summing to 93 s.", "Gaussian-process model of a hybrid's correction to the bands, 3 runs: 1 to 2 s each on 4 vCPUs (AMD EPYC), summing to 4 s.", "HSE06+SOC single point with band energies, 2 runs (15 atoms, 18 k-points, light settings): 2.4 min (bands at 12 k-points) and 2.6 min (bands at 18 k-points) on 16 vCPUs (Intel Xeon).", "BoltzTraP2, band interpolation and Boltzmann transport (15 atoms, 14 bands, 131 irreducible k-points): 5 s on 4 vCPUs (AMD EPYC).", "BoltzTraP2, band interpolation and search for valleys (15 atoms, 14 bands, 131 irreducible k-points): 2 s on 4 vCPUs (AMD EPYC).", "Together these used 1.7 vCPU-hours."]}}